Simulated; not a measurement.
{"title": "Si₂H₅* + H* → SiH₂* + SiH₄(g), at the two atoms of one dimer (Ge–Si₂H₅ and Ge–H) on otherwise H-covered Ge(001)-2×1", "sort": "elimination from an adsorbed fragment", "process": "epitaxy on Ge from the vapour, or its doping, pretreatment or contamination", "equation": "Si₂H₅* + H* → SiH₂* + SiH₄(g)", "surface": "H-covered Ge(001)-2×1: rows of dimers, eight to a cell. Each dangling bond bears H, except at the reacting site. The site is the two atoms of one dimer (Ge and Ge), of which the first bears Si₂H₅ and the second H. In the equation, * marks a group on the surface.", "series": [{"series": "elimination from an adsorbed fragment, as the reaction changes (crystal: Ge; face: (001)-2×1; cover of the other sites: H; site: the two atoms of one dimer)", "what_changes": "the reaction", "here": "Si₂H₅* + H* → SiH₂* + SiH₄(g), at the two atoms of one dimer (Ge–Si₂H₅ and Ge–H)"}, {"series": "elimination from an adsorbed fragment, as the crystal changes (reaction: Si₂H₅* + H* → SiH₂* + SiH₄(g); face: (001)-2×1; cover of the other sites: H; site: the two atoms of one dimer)", "what_changes": "the crystal", "here": "Ge, at the two atoms of one dimer (Ge–Si₂H₅ and Ge–H)"}, {"series": "elimination from an adsorbed fragment, as the face changes (reaction: Si₂H₅* + H* → SiH₂* + SiH₄(g); crystal: Ge; cover of the other sites: H)", "what_changes": "the face", "here": "(001)-2×1, at the two atoms of one dimer (Ge–Si₂H₅ and Ge–H)"}, {"series": "elimination from an adsorbed fragment, as the site changes (reaction: Si₂H₅* + H* → SiH₂* + SiH₄(g); crystal: Ge; face: (001)-2×1; cover of the other sites: H)", "what_changes": "the site", "here": "at the two atoms of one dimer (Ge–Si₂H₅ and Ge–H)"}], "method": {"slab": "The slab has 7 atomic layers, and was built at the bulk's r²SCAN+rVV10 lattice constants. Its lowest two layers are held, as is the underside's ending of H. The top's reconstruction and cover were chosen, and weren't tested against others. For this record DFT relaxed all but the 64 held atoms of the slab's 166 (Ge₁₁₂Si₂H₅₂), in a periodic cell of 16.00 by 16.00 Å at 90° (2.56 nm²) that is 27.5 Å high.", "dft": "Plane-wave PAW DFT in our DFT code, with a cutoff of 510 eV (around which the plane waves fade out), the single k-point (0.25, 0.25), Gaussian smearing of 0.02 eV and a dipole correction. Each gas is one molecule in a box, at the same cutoff. Structures were converged on r²SCAN+rVV10's own forces, to 0.03 eV/Å unless a doubt says otherwise, by our optimiser, in which a learned potential only chooses the next point. Each energy is then a single point with a search for lower electronic states, magnetic ones included. The values in HSE06-D3(BJ), rev-vdW-DF2 and RPBE are such single points on r²SCAN+rVV10's structures, and not those methods' own minima or saddles. RPBE has no dispersion term, so can put a state that dispersion binds, as it does a large adsorbed molecule, far too high.", "search": "Paths were searched with the potential PET-MAD (PET-MAD-S 1.6, learned from r²SCAN without spin), with D3(BJ) added. From 2 choices of reacting atoms it relaxed 97 poses with the bonds half made, tried to climb from 18 of them to saddles, and drove the bonds from 10 other starts, and found 15 paths, repeats included. The choices were of these sorts: the group's SiH₃ leaves with the other site's H; the group's SiH₃ leaves with the other site's H, and its Si atom bonds to that site. 6 of the lowest paths were then tried in DFT. The record gives one that runs downhill from the gas if there is one, and otherwise the lowest, preferring those without side reactions. Each saddle has a negative curvature in DFT, and was followed down on both sides. A lower path, or another reaction altogether, may exist.", "clusters": "A value “on a cluster” is the slab's in HSE06-D3(BJ), plus the named method's less HSE06-D3(BJ)'s on H14Ge4Si2, which is cut from each structure around the reacting atoms, with H on its 8 cut bonds. A gas is its own cluster. Those runs are our DFT code's, all-electron and scalar-relativistic, with the functionals in x2c-TZVPPall with added diffuse functions, and with no counterpoise correction. CCSD(T) is on restricted Hartree–Fock orbitals, with a frozen core and frozen natural orbitals, in x2c-TZVPPall, and MP2 adds the step to x2c-QZVPPall with diffuse functions, without extrapolating. Whatever the cluster leaves out, such as most of a molecule's binding by dispersion, stays the hybrid's. As a test of the cut, the change from r²SCAN+rVV10 to HSE06-D3(BJ) in the reaction energy differs by 0.05 eV between cluster and slab, or 4% of that value.", "zero_point_terms": "They are harmonic, from the vibrations of 12 atoms at and around the reacting bonds, with all the others held. Each is for r²SCAN+rVV10's own states, and needn't suit a method whose value is between others."}, "known_errors": ["This sort of step hasn't been checked against measurements. Where 17 of our saddles' energies from the gas were set against experiments, mostly for small molecules on silicon and metals, r²SCAN+rVV10 was off by 0.38 eV on average (70% of their mean size), and too low in 16. On the same structures the error was 0.30 eV (55%) in rev-vdW-DF2, 0.28 eV (51%) in RPBE.", "In 94 random steps of this kind, a second search with two to four times the tries found a path more than 0.1 eV lower, or one with no barrier, in 6, where barriers averaged 1.0 eV. Six slower ones hadn't ended, and neither search can find a mechanism that wasn't among its routes.", "On our structures, mostly of non-metals, VASP's single points repeated 133 of r²SCAN+rVV10's barriers to 0.008 eV on average (1% of their mean size), and 159 reaction energies to 0.012 eV (1%). A finer k-mesh moved such values by under 0.01 eV on average (under 1%), and by 0.17 eV at most.", "Energies are electronic ones, extrapolated to no smearing, with no zero-point, thermal or entropy terms and no spin–orbit coupling. They hold for this slab and coverage, and the slab's size wasn't varied for this case."], "doubts": ["Some of these results are doubtful; see the notes after them."], "reacting_bonds": {"site_and_mechanism": "the group's SiH₃ leaves with the other site's H, and its Si atom bonds to that site", "bonds_to_form": ["Si161–H159", "Si160–Ge12"], "bonds_to_break": ["Si160–Si161", "Ge12–H159"]}, "outcome": "Two saddles were found on the path.", "values": [{"quantity": "barrier", "definition": "The energy of saddle 1 less that of the surface before the step. It's the path's largest rise from a minimum to a later saddle. In RPBE, another of the path's saddles or minima gives a larger value, which is the one given.", "eV": {"r²SCAN+rVV10": 2.25, "CCSD(T) on a cluster": null, "HSE06-D3(BJ)": 2.29, "rev-vdW-DF2": 2.06, "RPBE": 2.17, "ωB97M-V on a cluster": null}, "agreement": "The slab's 3 methods with dispersion span 0.23 eV, or 10% of r²SCAN+rVV10's value.", "zero_point_term_to_add_eV": {"r²SCAN+rVV10": -0.09}}, {"quantity": "reverse barrier", "definition": "The energy of saddle 1 less that of the path's end. It's the largest such rise on the way back from the path's end. In RPBE, another of the path's saddles or minima gives a larger value, which is the one given.", "eV": {"r²SCAN+rVV10": 1.3, "CCSD(T) on a cluster": null, "HSE06-D3(BJ)": 1.31, "rev-vdW-DF2": 1.18, "RPBE": 1.07, "ωB97M-V on a cluster": null}, "agreement": "The slab's 3 methods with dispersion span 0.13 eV, or 10% of r²SCAN+rVV10's value.", "zero_point_term_to_add_eV": {"r²SCAN+rVV10": -0.09}}, {"quantity": "reaction energy", "definition": "The energy of the products apart less that of the surface before the step. It's negative where the step releases energy. The surface after was relaxed from this path's end, and may not be in its lowest form.", "eV": {"r²SCAN+rVV10": 1.19, "CCSD(T) on a cluster": 1.22, "HSE06-D3(BJ)": 1.33, "rev-vdW-DF2": 1.1, "RPBE": 0.92, "ωB97M-V on a cluster": 1.29}, "agreement": "The slab's 3 methods with dispersion agree on the sign, and span 0.23 eV, or 19% of r²SCAN+rVV10's value. RPBE, without dispersion, has the same sign as r²SCAN+rVV10.", "zero_point_term_to_add_eV": {"r²SCAN+rVV10": -0.04}}, {"quantity": "reaction energy before anything leaves", "definition": "The energy of the path's end less that of the surface before the step.", "eV": {"r²SCAN+rVV10": 0.95, "CCSD(T) on a cluster": 0.91, "HSE06-D3(BJ)": 0.97, "rev-vdW-DF2": 0.88, "RPBE": 1.11, "ωB97M-V on a cluster": 0.96}, "agreement": "The slab's 3 methods with dispersion agree on the sign, and span 0.09 eV, or 9% of r²SCAN+rVV10's value. RPBE, without dispersion, has the same sign as r²SCAN+rVV10.", "zero_point_term_to_add_eV": {"r²SCAN+rVV10": -0.01}}, {"quantity": "desorption energy of what leaves", "definition": "The energy of the products apart less that of the path's end. It includes the surface's relaxation afterwards, and no barrier to it was searched for.", "eV": {"r²SCAN+rVV10": 0.24, "CCSD(T) on a cluster": 0.31, "HSE06-D3(BJ)": 0.36, "rev-vdW-DF2": 0.22, "RPBE": -0.19, "ωB97M-V on a cluster": 0.33}, "agreement": "The slab's 3 methods with dispersion agree on the sign, and span 0.14 eV, or 58% of r²SCAN+rVV10's value. RPBE, without dispersion, has the opposite sign to r²SCAN+rVV10.", "zero_point_term_to_add_eV": {"r²SCAN+rVV10": -0.04}}], "rate_constants": {"about": "log₁₀ of rates in s⁻¹ over one saddle at one site, by harmonic transition-state theory. Each takes its method's energies, and r²SCAN+rVV10's quantum vibrations of the atoms that the zero-point terms cover, with those under 50 cm⁻¹ raised to that. The spread is that of the methods with dispersion. It isn't the whole error, since tunnelling, other paths, anharmonic motion and the other atoms' entropy are left out. None is given where a barrier is too low for the theory, or from a molecule that the method binds by under 3kT. They haven't been checked against measurements, and aren't rates of growth or etching.", "tables": [{"of": "From the surface before the step over saddle 1.", "rates": [{"celsius": 300, "log10_per_second": {"r²SCAN+rVV10": -5.1, "HSE06-D3(BJ)": -5.4, "rev-vdW-DF2": -3.4, "RPBE": -4.3}, "spread_in_decades": 2.0}, {"celsius": 400, "log10_per_second": {"r²SCAN+rVV10": -2.2, "HSE06-D3(BJ)": -2.5, "rev-vdW-DF2": -0.8, "RPBE": -1.5}, "spread_in_decades": 1.7}, {"celsius": 500, "log10_per_second": {"r²SCAN+rVV10": -0.1, "HSE06-D3(BJ)": -0.3, "rev-vdW-DF2": 1.2, "RPBE": 0.5}, "spread_in_decades": 1.5}]}, {"of": "Backwards from the path's end over saddle 1. The molecule can desorb instead, so this doesn't rank gases by how readily they react.", "rates": [{"celsius": 300, "log10_per_second": {"r²SCAN+rVV10": 2.2, "HSE06-D3(BJ)": 2.1, "rev-vdW-DF2": 3.3, "RPBE": null}, "spread_in_decades": 1.2}, {"celsius": 400, "log10_per_second": {"r²SCAN+rVV10": 3.8, "HSE06-D3(BJ)": 3.7, "rev-vdW-DF2": 4.8, "RPBE": null}, "spread_in_decades": 1.1}, {"celsius": 500, "log10_per_second": {"r²SCAN+rVV10": 5.0, "HSE06-D3(BJ)": 4.9, "rev-vdW-DF2": null, "RPBE": null}}]}]}, "notes": ["Where two minima follow each other on the path, the saddle between them wasn't located. They can differ in conformation or in bonding.", "CCSD(T) on a cluster gave no energy for saddle 1 and saddle 2. A closed shell or a doublet on the cluster can't stand for the slab's spin.", "ωB97M-V on a cluster gave no energy for saddle 1 and saddle 2. A closed shell or a doublet on the cluster can't stand for the slab's spin."], "states": {"about": "All of these are r²SCAN+rVV10's, unless a key names another method. An atom's number is its place in the cell, and a bonded neighbour is any atom within about 1.3 times the sum of the covalent radii, which at a saddle can be a mere contact. Energies count from the surface before the step, with any arriving gas far away. An imaginary wavenumber is from DFT's curvature along a direction that the optimiser's model gave, so its size is a lower limit. Stiff vibrations are the harmonic ones above 1300 cm⁻¹, of the atoms around the reacting bonds alone. Bader's charges are left out where their basins were doubtful, and on a slab with covalent bonds between like atoms, where their signs can mislead. Löwdin's are on another scale, and are too positive by the electrons that their orbitals miss, as their mean shows. Atoms' moments are Hirshfeld's. A slab's gap and edges are those of the whole thin slab at its k-points, surface states and underside included, so they aren't the material's own. Those points omit Γ, so they can overstate even the slab's gap, and serve only to compare states. Where a molecule has no bound empty level, its LUMO is a state of its box. The dipole is the whole cell's, and is positive where its positive end is on top.", "in_order": [{"state": "the surface before the step", "is": "a minimum", "energy_eV": 0.0, "lengths_Å": {"Si161–H159": 3.4, "Si160–Ge12": 4.12, "Si160–Si161": 2.33, "Ge12–H159": 1.54}, "stiff_vibrations_per_cm": [2048, 2177, 2187, 2205, 2214, 2216], "bonded_neighbours_Å": {"Ge12": "H159 1.54, Ge28 2.45, Ge24 2.45, Ge11 2.51", "H159": "Ge12 1.54", "Si160": "H165 1.49, H166 1.49, Si161 2.33, Ge11 2.39", "Si161": "H164 1.49, H163 1.49, H162 1.49, Si160 2.33"}, "loewdin_charges_e": {"Ge12": 0.1, "H159": -0.03, "Si160": 0.27, "Si161": 0.4, "mean of all atoms": 0.03}, "gap_eV": {"r²SCAN+rVV10": 1.77, "HSE06-D3(BJ)": 2.16}, "band_edges_from_the_vacuum_eV": {"r²SCAN+rVV10": {"highest_filled": -5.1, "lowest_empty": -3.33}, "HSE06-D3(BJ)": {"highest_filled": -5.28, "lowest_empty": -3.12}}, "dipole_e_Å": 0.21}, {"state": "the path's start", "is": "a minimum", "energy_eV": -0.02, "lengths_Å": {"Si161–H159": 3.45, "Si160–Ge12": 4.07, "Si160–Si161": 2.34, "Ge12–H159": 1.54}}, {"state": "saddle 1", "is": "a saddle", "energy_eV": 2.25, "lengths_Å": {"Si161–H159": 1.53, "Si160–Ge12": 3.9, "Si160–Si161": 2.96, "Ge12–H159": 2.32}, "angles_deg": {"Si160–Si161–H159": 67, "Ge12–H159–Si161": 144, "Si161–Si160–Ge12": 63, "H159–Ge12–Si160": 44}, "imaginary_wavenumber_per_cm": 215, "stiff_vibrations_per_cm": [1773, 2147, 2165, 2194, 2197, 2216], "bonded_neighbours_Å": {"Ge12": "Ge28 2.47, Ge24 2.47, Ge11 2.53", "H159": "Si161 1.53", "Si160": "H165 1.49, H166 1.49, Ge11 2.34", "Si161": "H163 1.48, H162 1.49, H164 1.49, H159 1.53"}, "loewdin_charges_e": {"Ge12": 0.02, "H159": -0.08, "Si160": 0.32, "Si161": 0.48, "mean of all atoms": 0.03}, "moments_muB": {"cell": 0.0, "Si160": -0.46, "Ge12": 0.36}, "gap_eV": {"r²SCAN+rVV10": 0.91, "HSE06-D3(BJ)": 1.2}, "dipole_e_Å": 0.19}, {"state": "intermediate 1", "is": "a minimum", "energy_eV": 2.12, "lengths_Å": {"Si161–H159": 1.48, "Si160–Ge12": 4.21, "Si160–Si161": 3.81, "Ge12–H159": 3.28}}, {"state": "intermediate 2", "is": "a minimum", "energy_eV": 2.08, "lengths_Å": {"Si161–H159": 1.49, "Si160–Ge12": 4.0, "Si160–Si161": 5.95, "Ge12–H159": 3.47}}, {"state": "saddle 2", "is": "a saddle", "energy_eV": 2.13, "lengths_Å": {"Si161–H159": 1.49, "Si160–Ge12": 3.46, "Si160–Si161": 5.2, "Ge12–H159": 3.52}, "angles_deg": {"Si160–Si161–H159": 105, "Ge12–H159–Si161": 86, "Si161–Si160–Ge12": 46, "H159–Ge12–Si160": 112}, "imaginary_wavenumber_per_cm": 80, "stiff_vibrations_per_cm": [2163, 2198, 2212, 2218, 2229, 2233], "bonded_neighbours_Å": {"Ge12": "Ge28 2.45, Ge24 2.46, Ge11 2.50", "H159": "Si161 1.49", "Si160": "H166 1.49, H165 1.49, Ge11 2.35", "Si161": "H162 1.48, H163 1.48, H164 1.48, H159 1.49"}, "loewdin_charges_e": {"Ge12": 0.01, "H159": -0.11, "Si160": 0.28, "Si161": 0.52, "mean of all atoms": 0.03}, "moments_muB": {"cell": 0.0, "Si160": -0.67, "Ge12": 0.44}, "gap_eV": {"r²SCAN+rVV10": 0.92, "HSE06-D3(BJ)": 1.24}, "dipole_e_Å": 0.15}, {"state": "the path's end", "is": "a minimum", "energy_eV": 0.95, "lengths_Å": {"Si161–H159": 1.48, "Si160–Ge12": 2.36, "Si160–Si161": 4.16, "Ge12–H159": 3.51}, "stiff_vibrations_per_cm": [2185, 2213, 2219, 2226, 2230, 2236], "bonded_neighbours_Å": {"Ge12": "Si160 2.36, Ge24 2.43, Ge28 2.43, Ge11 2.60", "H159": "Si161 1.48", "Si160": "H166 1.49, H165 1.49, Ge11 2.36, Ge12 2.36", "Si161": "H162 1.48, H163 1.48, H164 1.48, H159 1.48"}, "loewdin_charges_e": {"Ge12": -0.09, "H159": -0.1, "Si160": 0.38, "Si161": 0.52, "mean of all atoms": 0.03}, "gap_eV": {"r²SCAN+rVV10": 1.65, "HSE06-D3(BJ)": 2.02}, "dipole_e_Å": 0.24}, {"state": "the surface after the step", "is": "a minimum", "lengths_Å": {"Si160–Ge12": 2.36}, "stiff_vibrations_per_cm": [2185, 2212], "bonded_neighbours_Å": {"Ge12": "Si160 2.36, Ge28 2.43, Ge24 2.43, Ge11 2.61", "Si160": "H166 1.49, H165 1.49, Ge11 2.36, Ge12 2.36"}, "loewdin_charges_e": {"Ge12": -0.08, "Si160": 0.39, "mean of all atoms": 0.03}, "gap_eV": {"r²SCAN+rVV10": 1.64, "HSE06-D3(BJ)": 2.01}, "band_edges_from_the_vacuum_eV": {"r²SCAN+rVV10": {"highest_filled": -4.95, "lowest_empty": -3.31}, "HSE06-D3(BJ)": {"highest_filled": -5.11, "lowest_empty": -3.09}}, "dipole_e_Å": 0.25}, {"state": "the leaving gas", "is": "a molecule of SiH₄", "lengths_Å": {"Si161–H159": 1.48}, "stiff_vibrations_per_cm": [2238, 2243, 2243, 2244], "bonded_neighbours_Å": {"H159": "Si161 1.48", "Si161": "H159 1.48, H162 1.48, H163 1.48, H164 1.48"}, "loewdin_charges_e": {"H159": -0.08, "Si161": 0.56, "mean of all atoms": 0.05}, "homo_lumo_gap_eV": {"r²SCAN+rVV10": 8.81, "HSE06-D3(BJ)": 9.02}}]}, "structures": {"about": "Positions in Å of the reacting groups and the atoms that hold them, with the vacuum along +z. The slab is periodic in its plane, so two bonded atoms may be printed a cell apart. The minima and saddles are r²SCAN+rVV10's.", "the path's start": "Ge11 8.73 8.00 15.35; Ge12 11.23 8.00 15.33; Ge24 11.88 6.00 14.08; Ge28 11.88 10.00 14.07; H159 11.77 8.00 16.77; Si160 7.82 7.85 17.55; Si161 9.37 6.81 18.95; H162 8.73 6.23 20.16; H163 10.07 5.73 18.21; H164 10.38 7.81 19.38; H165 7.48 9.20 18.07; H166 6.55 7.06 17.46", "saddle 1": "Ge11 8.69 7.99 15.32; Ge12 11.21 8.01 15.40; Ge24 11.88 6.02 14.10; Ge28 11.89 9.99 14.09; H159 10.71 7.81 17.65; Si160 7.97 7.87 17.55; Si161 10.44 6.81 18.78; H162 9.73 7.27 20.00; H163 9.89 5.54 18.25; H164 11.84 6.52 19.23; H165 7.70 9.19 18.20; H166 6.84 6.94 17.81", "saddle 2": "Ge11 8.72 8.00 15.31; Ge12 11.22 8.01 15.32; Ge24 11.90 6.00 14.08; Ge28 11.90 10.01 14.07; H159 13.99 6.19 16.51; Si160 8.67 8.11 17.66; Si161 13.70 6.79 17.83; H162 13.72 8.27 17.72; H163 12.36 6.34 18.29; H164 14.73 6.35 18.80; H165 7.53 8.78 18.34; H166 8.94 6.79 18.29", "the path's end": "Ge11 8.69 8.00 15.27; Ge12 11.29 7.99 15.28; Ge24 11.88 5.97 14.07; Ge28 11.88 10.03 14.08; H159 14.02 6.18 16.55; Si160 9.98 7.95 17.24; Si161 13.89 6.73 17.93; H162 13.83 8.21 17.88; H163 12.66 6.20 18.56; H164 15.07 6.31 18.73; H165 9.99 9.14 18.14; H166 9.96 6.68 18.02"}, "notes_on_the_results": {"doubts": ["Another proposed path, which might be lower, came to nothing in DFT. It reacted in another way first.", "The total spin changes between intermediate 1 and intermediate 2. The crossing between the spin states wasn't calculated, and may lie higher or slow the step.", "The total spin changes between intermediate 2 and saddle 2. The crossing between the spin states wasn't calculated, and may lie higher or slow the step.", "The program warned of the electronic state or energy of intermediate 2 (misaligned moment)."]}, "run_times": ["relaxations with the learned potential PET-MAD and D3(BJ) (166 atoms): 33 s on 8 vCPUs (Intel Xeon).", "search for the step's paths with the learned potential PET-MAD and D3(BJ) (166 atoms): 3,877 s on 16 vCPUs (AMD EPYC).", "r²SCAN+rVV10 relaxation in our DFT code, with the learned potential PET-MAD choosing the steps, 2 runs (161 to 166 atoms): 167 to 204 s each on 16 vCPUs (AMD EPYC, Intel Xeon).", "r²SCAN+rVV10 single point in our DFT code, with a search for lower electronic states, 9 runs (161 to 166 atoms): 352 to 3,329 s each on 16 vCPUs (AMD EPYC, Intel Xeon, Intel Xeon 6975P-C).", "r²SCAN+rVV10 search for saddles and their ends in our DFT code, with the learned potential PET-MAD choosing the steps (166 atoms): 54,236 s on 16 vCPUs (AMD EPYC).", "r²SCAN+rVV10 relaxation of a molecule in our DFT code, with the learned potential PET-MAD choosing the steps (5 atoms): 27 s on 8 vCPUs (Intel Xeon).", "r²SCAN+rVV10 single point of a molecule in our DFT code, with a search for lower electronic states (5 atoms): 34 s on 8 vCPUs (Intel Xeon).", "rev-vdW-DF2 single point of a molecule in our DFT code, with a search for lower electronic states (5 atoms): 16 s on 8 vCPUs (AMD EPYC 9755).", "RPBE single point of a molecule in our DFT code, with a search for lower electronic states (5 atoms): 17 s on 8 vCPUs (Intel Xeon).", "HSE06-D3(BJ) single point of a molecule in our DFT code, with a search for lower electronic states (5 atoms): 14 s on 8 vCPUs (AMD EPYC 9755).", "rev-vdW-DF2 single point in our DFT code, with a search for lower electronic states (166 atoms): 270 s on 16 vCPUs (AMD EPYC).", "RPBE single point in our DFT code, with a search for lower electronic states (166 atoms): 186 s on 16 vCPUs (AMD EPYC).", "HSE06-D3(BJ) single point in our DFT code, with a search for lower electronic states (166 atoms): 42 s on one H200.", "rev-vdW-DF2 single points on 4 structures in our DFT code, with a search for lower electronic states (166 atoms): 1,399 s on 16 vCPUs (AMD EPYC).", "RPBE single points on 4 structures in our DFT code, with a search for lower electronic states (166 atoms): 1,210 s on 16 vCPUs (AMD EPYC).", "HSE06-D3(BJ) single points on 4 structures in our DFT code, with a search for lower electronic states (166 atoms): 174 s on one H100.", "r²SCAN+rVV10 force constants by finite differences in our DFT code, 5 runs (161 to 166 atoms): 1,739 to 8,912 s each on 16 vCPUs (AMD EPYC, Intel Xeon, Intel Xeon 6975P-C).", "r²SCAN+rVV10 force constants by finite differences in our DFT code (5 atoms): 136 s on 8 vCPUs (Intel Xeon).", "single points of a molecule or a capped cluster in HSE06-D3(BJ), ωB97M-V, r²SCAN+rVV10, in a triple-zeta basis, in our DFT code, 4 runs (5 to 20 atoms): 4 to 30 s each on 8 vCPUs (AMD EPYC, AMD EPYC 9755).", "CCSD(T) of a molecule or a capped cluster in a triple-zeta basis, with MP2 in a quadruple-zeta one, in our DFT code, 3 runs (15 to 20 atoms): 66 to 258 s each on 16 vCPUs (AMD EPYC, Intel Xeon, Intel Xeon Platinum 8488C).", "CCSD(T) of a molecule or a capped cluster in a triple-zeta basis, with MP2 in a quadruple-zeta one, in our DFT code (5 atoms): 4 s on 8 vCPUs (AMD EPYC 9755)."]}